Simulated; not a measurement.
{"fragment": "NiCl", "formula": "NiCl", "covered_by": "C2H5*, 5 in the cell, or 5.3 a nm²", "face": "NiAl(110)", "about": "Part of a network of reactions for the thermal atomic layer deposition of NiAl on itself. The slab was cut from the crystal at rev-vdW-DF2's lattice (a = 2.881 Å), and is 6.2 Å thick, with its lowest 50% of atoms held and Al and Ni outermost. In rev-vdW-DF2 it had the lowest surface energy of 8 endings of 5 low-index faces that aren't polar, each in its smallest cell, at chemical potentials midway between those of the film's equilibria with its two neighbouring solids. In rev-vdW-DF2's tests of this slab with Cl, CO and an adatom, a finer k-mesh than the energies' moved an energy of adsorption by up to 0.02 eV (1.2%), a wider cell (where the site was the same) by 0.01 eV (1.1%), and more held layers by 0.04 eV (2.9%), where the percentages are of those energies' mean size.", "method": "Plane-wave PAW DFT in our DFT code. rev-vdW-DF2 made the structures and vibrations, from starts that learned potentials proposed, and r²SCAN+rVV10, optB88-vdW and RPBE are single points on those structures. optB88-vdW is close kin to rev-vdW-DF2, so their agreement shows little. RPBE has no dispersion, so it binds large fragments too weakly, to the slab and to each other. A star marks what is adsorbed. Energies are electronic, with no zero-point energy unless they say so. PET-MAD ran with D3 dispersion. The slab is Al32Ni32, with its lowest 32 atoms held, in a cell of 0.94 nm² by 25 Å, with a dipole correction. Its k-mesh is 2×2 shifted for structures and 3×3 for energies, which are extrapolated from a Gaussian smearing of 0.2 eV. Each energy had a search for lower electronic states. rev-vdW-DF2's also tested for a magnet, and the other methods have spin only where it found one. In a bond or a structure the slab's atoms are marked (s) and the layer's (l), and z is from the slab's highest atom under the layer alone. Atoms count as bonded within 1.22 times the sum of their covalent radii plus 0.1 Å, and hollows of different stacking aren't told apart. Wavenumbers are with the slab held still, so by the reduced mass the stretch of a bond to one of its atoms is too low, by up to about half where that atom is much the lighter. The layer is held still too, so the stretch of a heavy atom's bond to one of its light atoms can be several times too low. The layer's copies are spectators, and whatever the equation names is added to them. Every structure has that same count, which stay whole on the slab but are arranged anew, and its energy is taken against the layer alone, as its own search arranged it, which needn't be the lowest way. What is added can squeeze the spectators into the rest of a small cell, which can cost more than on a wide face at this coverage. Only a metal atom that is added, bare or in a complex, may bond to spectators, and not if one of its ligands is their like. Any other bond to one counts as another species, and so as another step. Whether such a layer would form, or last at a process's temperature, isn't tested here.", "the_layer_alone_in_rev-vdW-DF2": {"copies_by_their_bonds": {"C to 1 Al": 4, "C to 1 Al and 1 Ni": 1}}, "known_errors": ["Against 9 binding energies of H, O and small molecules on Ru, Rh and Ir, derived from measurements, the mean absolute error was 0.33 eV (29% of the mean size) in rev-vdW-DF2, 0.49 (43%) in r²SCAN+rVV10, 0.33 (29%) in optB88-vdW and 0.29 (25%) in RPBE. In rev-vdW-DF2, all of them were too strong. RPBE's error is mostly that of NH₃ and two alkanes, which it binds too weakly or not at all. In rev-vdW-DF2, 7 differences between them of over 0.2 eV (0.61 on average) were 25% off, and 100% had the right sign. So rev-vdW-DF2 missed our pass mark (0.2 eV and 25%, with differences under 50% off and 85% right in sign). Trends between faces are barely tested. No measured case had a halogen, a precursor or a large ligand, or was on Mo or a compound.", "In all 26 whole reactions that were checked against tabulated enthalpies (of metal halides, carbonyls and RuO₄), all four methods put the way from the gaseous precursor to the film too far uphill, by a mean 1.6 to 1.9 eV a molecule (47% to 57% of the mean size). Their spread doesn't show this error, and how it's shared among the steps is unknown.", "That check is of clean faces. Among spectators only two values were checked, water's binding among O on Ru and CO's barrier to burning among O on Rh (with 0.44 of a layer, against the measured 0.5), and the mean absolute error was 0.18 eV (20% of the mean size) in rev-vdW-DF2, 0.33 (37%) in r²SCAN+rVV10, 0.18 (21%) in optB88-vdW and 0.27 (30%) in RPBE. These are too few for a pass.", "A lower arrangement may exist. A fragment that is no step's reactant has seldom had such a start.", "Of 161 random states and tops on covered faces, a search twice as long from another seed found one lower by over 0.1 eV for 29 (18%), by 1.12 eV at most, and only a higher one for 25. It found one for 1 of the 2 that had none.", "In 14 random cases with no spin in the narrower cells, VASP's r²SCAN+rVV10 gave the saddles' heights over their two ends within 0.008 eV of this program's on average (1.0% of their mean size), and 0.04 eV at worst."], "search": "The learned potential PET-MAD relaxed 72 starts, and then 48 changes to the lowest. Some were set aside, as a spectator rose out of contact with the slab (5 starts). Another learned potential relaxed the lowest again. DFT relaxed 5 of the proposed structures.", "reaction": "Ni(solid) + HCl(g) → NiCl* + 0.5 H2(g)", "its_energy_eV": {"covered": {"rev-vdW-DF2": -0.9, "r²SCAN+rVV10": -1.01, "optB88-vdW": -0.95, "RPBE": -0.31, "range": "0.70 eV, 88% of their mean size (0.11 eV without RPBE)", "signs": "agree"}, "clean": {"rev-vdW-DF2": -0.48, "r²SCAN+rVV10": -0.39, "optB88-vdW": -0.59, "RPBE": -0.21}}, "rise_from_the_clean_face_eV": {"rev-vdW-DF2": -0.42, "r²SCAN+rVV10": -0.62, "optB88-vdW": -0.36, "RPBE": -0.09, "range": "0.53 eV, 142% of their mean size (0.26 eV without RPBE)", "signs": "agree"}, "in_rev-vdW-DF2": {"bonded": "Ni to 2 Al and 2 Ni; Cl to 1 Al; Ni to a spectator's C", "bonded_on_the_clean_face": "Ni to 2 Al and 2 Ni; Cl to 1 Al", "bonds_to_the_slab_Å": {"Ni1–Al(s)": [2.38, 2.92], "Ni1–Ni(s)": [2.49, 2.52], "Cl2–Al(s)": [2.4]}, "own_bonds_Å": {"Ni1–Cl2": 2.22}, "bader_charge_e": -0.72, "bader_charges_e": {"Ni1": -0.01, "Cl2": -0.7}, "work_function_eV": {"the_layer_alone": 4.17, "with_it": 4.08}, "to_the_nearest_spectators_Å": ["Ni1–C(l) 1.93", "Ni1–H(l) 2.63", "Ni1–H(l) 2.69"], "structure_Å": "Ni1 0.00 0.00 1.43; Cl2 -1.72 1.21 2.12; Al(s) -1.96 1.34 -0.26; Al(s) 1.39 -1.00 -0.23; Ni(s) -1.14 -0.98 -0.59; Ni(s) 0.46 1.32 -0.63; C(l) 1.34 -1.06 2.34; H(l) 1.81 1.87 1.81; H(l) -1.19 -2.34 2.02"}, "doubts": ["Some of these results are doubtful; see the notes after them."], "notes_on_the_results": {"doubts": ["In rev-vdW-DF2 4 of 5 starts of NiCl* didn't stay as they were. The lowest of those bonded to a spectator, or changed or pushed off one, 0.01 eV below the given state, which may be short-lived."]}, "run_times": ["a search for a fragment's layers with the learned potential PET-MAD (148 atoms): 3,799 s on 16 vCPUs (AMD EPYC).", "anneals by molecular dynamics, and relaxations with a learned potential, and not DFT (99 atoms): 113 s on one shared H100.", "relaxations with a learned potential, and not DFT, 2 runs (99 to 101 atoms): 2 s each on one shared H100.", "rev-vdW-DF2 relaxation of a slab in our DFT code, 10 runs (99 to 101 atoms): 65 to 836 s each on 16 vCPUs (AMD EPYC, Intel Xeon).", "rev-vdW-DF2 single point on a slab in our DFT code, with a search for lower electronic states, 3 runs (99 to 101 atoms): 18 to 214 s each on 16 vCPUs (AMD EPYC).", "a search for a fragment's poses with the learned potential PET-MAD (66 atoms): 94 s on 16 vCPUs (AMD EPYC).", "a search for a fragment's poses among spectators with the learned potential PET-MAD (101 atoms): 713 s on 16 vCPUs (AMD EPYC).", "r²SCAN+rVV10 single point on a slab in our DFT code, with a search for lower electronic states, 2 runs (99 to 101 atoms): 104 to 199 s each on 16 vCPUs (AMD EPYC, Intel Xeon).", "optB88-vdW single point on a slab in our DFT code, with a search for lower electronic states, 2 runs (99 to 101 atoms): 30 to 35 s each on 16 vCPUs (AMD EPYC).", "RPBE single point on a slab in our DFT code, with a search for lower electronic states, 2 runs (99 to 101 atoms): 23 to 36 s each on 16 vCPUs (AMD EPYC, Intel Xeon).", "rev-vdW-DF2 force constants of an adsorbate by finite differences in our DFT code (101 atoms): 190 s on 16 vCPUs (AMD EPYC)."]}